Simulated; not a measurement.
{"formula": "Ba2HfSe3S", "space_group": "Immm", "property": "band gap", "method": {"name": "HSE06, without phonons or spin–orbit coupling, but for the values that name the coupling", "program": "dft", "known_error": "In our tests on 150 semiconductors to which it gave 1 to 4 eV, HSE06 missed the measured gap by 0.3 eV on average, and was up to about 1 eV too narrow in ionic ones."}, "notes": ["The change that spin–orbit coupling makes to the gap is from HSE06 made self-consistent with it.", "In our tests on 16 gaps under 4 eV, HSE06 with the coupling was 0.2 eV narrower than measured on average, and it can be 1 eV narrower in an ionic crystal.", "Coordinates of k are in the reciprocal axes of the conventional cell."], "structure": {"cell": {"a": 4.93, "b": 5.135, "c": 16.386}, "sites": [["Ba", "4i", 0, 0, 0.3592], ["Hf", "2a", 0, 0, 0], ["Se", "2d", 0.5, 0, 0.5], ["Se", "4i", 0, 0, 0.1641], ["S", "2b", 0, 0.5, 0.5]], "relaxed_in": "r²SCAN+rVV10", "starting_structure": "a calculated one from the Alexandria database"}, "values": {"band_gap_eV": 1.33, "gap_type": "indirect", "valence_top_at": "zone-boundary point k = (0.5, 0.5, 0)", "conduction_bottom_at": "Γ", "least_direct_gap_eV": 1.4, "least_direct_gap_at": "Γ", "band_gap_with_spin_orbit_eV": 1.24, "gap_type_with_spin_orbit": "direct, or nearly so", "least_direct_gap_with_spin_orbit_eV": 1.24}, "ground_state": {"method": "r²SCAN+rVV10", "program": "dft", "energy_above_hull_meV_per_atom": 24, "band_gap_eV": 0.93, "band_gap_with_spin_orbit_eV": 0.85, "magnetic_order": "none"}, "run_times": {"this_property": ["HSE06 single point with band energies, 2 runs (7 atoms): 12 s (25 k-points, bands at 1 k-point) and 32 s (72 k-points, bands at 3 k-points) on 16 vCPUs (AMD EPYC).", "HSE06+SOC single point with band energies (7 atoms, 25 k-points, bands at 1 k-point): 90 s on 16 vCPUs (AMD EPYC).", "Together these used 36 vCPU-minutes."]}}